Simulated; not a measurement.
{"formula": "RbSc(SeO3)2", "space_group": "P6_3mc", "property": "lattice thermal conductivity", "of": {"temperature_K": 600}, "method": {"name": "the phonons' Boltzmann equation with three-phonon, four-phonon and isotope scattering, and wave-like tunnelling between branches, on forces from r²SCAN", "program": "The DFT code, phono3py 4.13 and FourPhonon 1.3, with our own scripts for the force constants", "known_error": "In our tests near 300 K, some in PBEsol, crystals that were too anharmonic for this method or had imaginary modes came out at 0.3 to 4 times the measured value."}, "notes": ["An element's sites are numbered in the order in which the structure lists them.", "Wavevectors q are in the reciprocal axes of the conventional cell.", "The remaining notes are on the crystal's structure and ground state.", "The gap in r²SCAN is typically 20 to 30% too narrow, by our tests."], "caution": "Some of these results are doubtful; see the notes after them.", "values": {"conductivity_W_per_m_K": null}, "structure": {"cell": {"a": 5.622, "c": 12.263}, "sites": [["Rb", "2b", "1/3", "2/3", 0], ["Sc", "2b", "1/3", "2/3", 0.3092], ["Se", "2a", 0, 0, 0.3441], ["Se", "2b", "1/3", "2/3", 0.6527], ["O", "6c", 0.1559, 0.8441, 0.4084], ["O", "6c", 0.4904, 0.5096, 0.7119]], "relaxed_in": "r²SCAN", "starting_structure": "a measured one from the Crystallography Open Database"}, "ground_state": {"method": "r²SCAN", "program": "dft", "energy_above_hull_meV_per_atom": 0, "magnetic_order": "none"}, "notes_on_the_results": {"notes": ["The conductivity isn't settled, since at 600 K the calculated widths of its phonons are on average 30.7% of their frequencies, counting none as over 100%, and we trust this perturbation theory only up to 8%. Without four-phonon scattering, whose calculated rates are unsure once they are so high, the mean width would be 9.8%. The fitted force constants give no imaginary phonon.", "The solution itself came to 0.80 W/(m K), as a mean over directions. That and the figures below may be far off, and count as no values. In our tests, crystals that were too anharmonic mostly came out at 0.4 to 0.9 times their measured conductivities, but CuI at 4 times. The force constants were fitted to the forces in 70 randomly displaced supercells, with Born charges found by perturbation theory with r²SCAN.", "By direction, the solution came to 1.00 W/(m K) in the plane of a and b, and 0.39 along c.", "The heat capacity is 2.29 MJ/(m³ K). In displacements as large as classical thermal motion's, the cubic forces are 24% of the harmonic ones. The strongest bonds set that figure, which says little of a loosely held atom. Over all the modes, most of which carry little heat, the phonons' widths are on average 30.7% of their frequencies, and would be 9.8% without four-phonon scattering. Four-phonon collisions make 53% of the scattering of those that carry the heat.", "Half of the heat is carried by phonons below 96 cm⁻¹, and nine tenths below 546, in a spectrum that reaches 917 and whose widest gap runs from 577 to 682. Half is carried by free paths of over 0.58 nm, in modes that hold 2.7% of the heat capacity. Half is carried by phonons that are faster than 2.0 km/s, and half by those that live longer than 0.27 ps. These medians follow whichever modes still carry the heat, so more scattering can raise them. Those figures are of the mean over directions. In the worst one, half of the heat is carried by modes that hold 0.16% of the heat capacity, and the carriers' velocities have a median component that way of 1.7 km/s, and their lifetimes a median of 2.0 ps. In the best, those are 2.4%, 1.7 km/s and 0.25 ps.", "By frequency, in steps of 100 cm⁻¹ from zero, the shares of the heat are 54, 11, 6, 13, 3, 4, 0 and 3%, with 5% above 800. By branch, counted from the lowest at each wavevector, the first 6 carry 12, 10, 6, 2, 11 and 1%, and the other 54 together 57%.", "These are the 8 modes with the largest shares of the heat on this mesh of 405 wavevectors, each with its number of equivalent wavevectors, its frequency, speed and lifetime, and their joint share: branch 5 at q = (1/9, 0, 1/5), ×12, 47 cm⁻¹, 5.0 km/s, 0.71 ps, 5.4%; branch 5 at q = (1/9, 0, 2/5), ×12, 51 cm⁻¹, 4.2 km/s, 0.95 ps, 3.9%; branch 2 at q = (1/9, 0, 1/5), ×12, 27 cm⁻¹, 2.8 km/s, 1.4 ps, 3.3%; branch 1 at q = (1/9, 0, 1/5), ×12, 19 cm⁻¹, 1.9 km/s, 2.8 ps, 3.2%; branch 3 at q = (0, 0, 1/5), ×2, 15 cm⁻¹, 2.8 km/s, 8.0 ps, 2.7%; branch 2 at q = (1/9, 0, 0), ×6, 25 cm⁻¹, 3.0 km/s, 1.1 ps, 2.0%; branch 1 at q = (1/9, 0, 2/5), ×12, 27 cm⁻¹, 1.9 km/s, 2.0 ps, 1.6%; branch 2 at q = (0, 0, 1/5), ×2, 10 cm⁻¹, 1.9 km/s, 10 ps, 1.6%. The modes nearest Γ also stand for the longer waves that the mesh misses, so their shares, and those of the lowest frequencies, depend on the mesh. The four-phonon rates are sampled at random, so the lifetime and share of a mode that is scattered mostly that way can be far off.", "It would be 54% higher without four-phonon scattering, the same with one isotope of each element, and the same by relaxation times, which treat every collision as resisting the flow. Tunnelling between modes gives 76% of it, or 0.60 W/(m K), which is left out of the shares of the heat above. Our own correction for the longest sound waves, which phono3py's mesh samples poorly, gives 2% of the conductivity. In grains of 100 nm, whose walls scatter every phonon, it is 0.79 W/(m K), or 99% as much. That includes 0.60 W/(m K) of tunnelling, which was calculated again with the walls' scattering added to the modes' widths. Of the heat in those grains, tunnelling aside, half is carried below 97 cm⁻¹ and nine tenths below 547, and the lowest three branches carry 27%. With tunnelling, the conductivity within such a grain is 0.99 W/(m K) along a, 0.99 along b and 0.38 along c. Tunnelling isn't calculated again for the mean values without four-phonon scattering and with one isotope of each element, but is held at 0.60 W/(m K).", "By the fitted force constants, the lowest optical mode at Γ is 40 cm⁻¹, moving the atoms mostly perpendicular to c, with 44% of its kinetic energy on Se (28% on Se1 and 16% on Se2), 23% on O (16% on O1), 19% on Rb and 13% on Sc; and the lowest mode of the waves that double the cell, at A, is 25 cm⁻¹, moving the atoms mostly perpendicular to c, with 40% of its kinetic energy on Se (21% on Se1 and 19% on Se2), 26% on O (14% on O2 and 13% on O1), 22% on Rb and 12% on Sc. Under 40 cm⁻¹ the fit can be off by tens of cm⁻¹, and can hide a weak instability. A mode can be low because its atoms are heavy, so these shares needn't show which atom is held most loosely.", "At 600 K its phonons are strongly damped. Heat then also shifts their frequencies, which is left out, and can change the value by a third or more. The widths and the four-phonon share may be too high, and the conductivity too low, since the crystal has stiff bonds, with phonons up to 917 cm⁻¹, and where such bonds swing, as in a molecular ion, this method can overstate four-phonon scattering.", "A separate calculation of its harmonic spectrum, by frozen waves, found no imaginary mode at its own wavevectors."]}, "run_times": {"this_property": ["Drawing of randomly displaced supercells: 2 s on 4 vCPUs (AMD EPYC).", "r²SCAN single point, 62 runs: from 8 s (80 atoms, 3 k-points) to 27 s (100 atoms, 6 k-points) on 16 vCPUs, summing to 14 min.", "r²SCAN single point, 12 runs (60 atoms): from 15 s (3 k-points) to 26 s (4 k-points) on 4 vCPUs (AMD EPYC), summing to 3.8 min.", "r²SCAN DFPT permittivity and Born charges with their ground state (20 atoms, 32 k-points, further k-points of its own for the field's response): 23 s on 16 vCPUs (Intel Xeon).", "phono3py and FourPhonon, phonon Boltzmann transport with three-phonon scattering and randomly sampled four-phonon processes, after a fit of force constants to given forces (20 atoms, 405 three-phonon q-points): 6.1 min on 16 vCPUs (Intel Xeon).", "Together these used 5.8 vCPU-hours."]}}